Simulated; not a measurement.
{"material": "amorphous SiO₂/largely crystalline HfO₂ with an oxide layer of 75% Y and 25% Ge", "family": "dipole layers between amorphous silica and largely crystalline hafnia", "design": {"dopant": "Y", "codopant": "Ge", "share": 25}, "added_cations_1e14_per_cm2": {"Ge": 1.81, "Y": 5.44}, "method": "Learned potentials made this structure. NEP89 quenched the two films, and PET-MAD relaxed them, and then, with every mass set to 25 u, melted the middle of the stack at 5000 K, held it at 3200 K for 4.5 ps, cooled it to 1400 K in 9 ps and then to 100 K, and relaxed it. r²SCAN at 500 eV (PAW, Γ point, dipole correction) then relaxed it for up to 12 steps, towards 0.12 eV/Å. Atoms tagged 0 stayed where the potentials put them, and those tagged 2 moved as one body. The undoped stacks' and crystalline oxides' values were calculated beforehand in the DFT code, with the same PAW files. A threshold shift is the vacuum step of a blank, which is the same stack with a layer of HfO₂, less this stack's.", "check_against_measurements": "This method missed its check: for six elements, differences between mean shifts were 0.32 V off, where 0.25 was allowed and predicting no change gives 0.44. That supports a large change's direction, and not its size. The other quantities are unchecked. No measured shift was compared for Ge. Measured with Y alone, in other stacks: −0.14 V for 0.1 nm of its oxide, and −0.22 V for 0.7 nm (Zheng et al., IEEE Transactions on Electron Devices, 2022).", "limits": "There is no silicon channel, gate metal or fixed charge, and the layer was put at the interface by hand. The potentials have no explicit long-range electrostatics. PET-MAD's energies favour large dipoles more than r²SCAN's do, so it probably exaggerates differences between layers. The slab's free faces can set its gap. The melt's height is fixed by an assumed volume for each oxide, which the added thickness mostly repeats.", "note": "This is one small glass. Its step scatters from glass to glass by 0.6 to 1.2 V, depending on the layer, so only the mean of many is a prediction. A state's shares are as the DFT code divides it among the atoms, and another division would give other shares.", "zero_of_the_shifts": "The blank only adds HfO₂ to HfO₂, which should shift nothing, yet its vacuum step lies 0.26 ± 0.05 V from that of the stack with no layer, for an unknown cause. So the zero of these shifts is unsure by about that much, and those from the blank were mostly more negative than the measured ones.", "threshold_shift_of_all_cells_V": {"mean": -0.322, "standard_error": 0.075, "cells": 128, "mean_from_the_stack_with_no_layer": -0.057}, "r2SCAN": {"vacuum_step_hafnia_less_silica_eV": -1.536, "slab_gap_eV": 4.127, "highest_filled_state_shares": {"O": 0.93, "Si": 0.0, "Hf": 0.05, "Ge": 0.0, "Y": 0.02}, "lowest_empty_state_shares": {"O": 0.4, "Si": 0.0, "Hf": 0.6, "Ge": 0.0, "Y": 0.0}, "threshold_shift_V": 0.012, "largest_force_left_eV_per_angstrom": 0.11, "dopants": {"Ge": {"effective_coordination_number": 3.97, "oxygen_bond_angstrom": 1.744, "share_of_its_oxygens_on_Si": 0.38, "share_of_its_oxygens_on_Hf": 0.5}, "Y": {"effective_coordination_number": 5.27, "oxygen_bond_angstrom": 2.257, "share_of_its_oxygens_on_Si": 0.32, "share_of_its_oxygens_on_Hf": 0.64}}, "Si_O_Si_bridges": 43, "oxygens_on_one_Si": 10, "O_O_bonds": 0}, "structure_from_the_learned_potentials": {"cell_angstrom": [10.5, 10.5, 29.0], "elements": "O Si Si O O O Si O O O O Si O Si Si O Si Si O O O Si Si O O O O O O O O O Si O O O Si Si O O O Si O O O O Si O Si O Si O O O O Si O O Si Si O O Si Si O O Si O Si O O O Hf O O Hf O O Hf O O O Hf Hf Hf O O Hf O O Hf O O Hf O O O Hf O O O O O O Hf Hf O O O O O O O O O O O Hf Hf O O O O O O Hf Hf O O Hf O O Hf Hf Hf O O O O Hf O Hf Hf Hf O Ge O O Y O O O O O O O O Ge O Y Y Y O Y Y", "tags": "110111100111101011111011101101111001010000000011000001100111110010010000122122112221122122111222111111122111211212221221112122122211222221111221111111111111111111111", "positions_angstrom": [[1.545, 2.643, 9.578], [2.087, 8.399, 9.21], [0.545, 3.571, 8.703], [1.975, 4.741, 11.069], [10.19, 4.428, 9.733], [8.89, 4.966, 11.932], [5.457, 3.118, 10.794], [4.433, 6.752, 5.116], [5.133, 9.379, 5.612], [9.809, 1.057, 10.279], [4.9, 5.616, 9.328], [9.525, 5.558, 10.593], [10.204, 2.718, 12.321], [8.955, 9.348, 6.753], [2.396, 0.84, 12.726], [5.259, 4.156, 5.172], [10.219, 8.304, 11.143], [10.042, 1.188, 11.88], [1.101, 8.735, 10.456], [5.595, 1.563, 10.374], [3.352, 4.994, 13.524], [8.358, 6.497, 8.007], [4.031, 9.242, 11.062], [5.8, 5.65, 14.183], [3.978, 3.361, 10.191], [4.256, 7.725, 7.554], [8.631, 6.449, 9.593], [8.783, 0.513, 12.627], [6.817, 6.023, 7.93], [2.538, 2.405, 12.192], [0.914, 0.397, 12.243], [2.438, 0.941, 14.348], [5.888, 0.282, 9.413], [9.848, 2.943, 7.729], [9.446, 10.3, 7.967], [3.567, 10.454, 12.078], [4.066, 5.213, 5.55], [2.49, 3.284, 10.772], [5.896, 3.523, 7.583], [5.955, 1.586, 5.657], [10.474, 4.151, 5.44], [6.244, 3.152, 6.037], [1.408, 8.662, 7.79], [2.59, 8.597, 5.549], [10.284, 9.016, 5.827], [8.441, 7.936, 7.327], [4.899, 4.43, 13.676], [7.467, 0.334, 9.312], [6.064, 0.06, 6.271], [7.864, 3.404, 5.85], [1.165, 8.214, 6.257], [2.559, 4.74, 5.103], [1.379, 4.453, 7.606], [9.05, 9.012, 10.299], [3.254, 9.41, 9.615], [1.242, 4.994, 6.054], [0.971, 6.608, 6.086], [2.567, 6.823, 9.211], [9.726, 4.106, 13.041], [8.973, 10.432, 9.486], [5.51, 9.545, 10.422], [6.631, 3.952, 9.981], [9.262, 3.897, 6.514], [3.867, 6.323, 8.343], [3.735, 7.871, 11.857], [5.434, 0.229, 7.77], [4.122, 8.143, 5.956], [0.058, 6.69, 11.14], [6.134, 4.733, 8.644], [9.126, 5.378, 7.156], [7.634, 10.082, 6.114], [3.843, 5.244, 7.149], [3.426, 2.374, 18.389], [5.59, 7.712, 22.081], [5.588, 10.436, 21.887], [0.402, 2.43, 17.823], [9.089, 7.712, 22.079], [7.341, 5.226, 23.842], [0.396, 7.705, 18.222], [10.018, 8.52, 12.715], [9.092, 10.435, 21.888], [0.338, 2.785, 23.892], [9.089, 3.933, 23.469], [9.0, 5.207, 19.768], [7.582, 2.484, 18.573], [3.838, 5.227, 23.842], [9.087, 2.462, 22.079], [3.868, 7.429, 18.022], [3.838, 8.035, 23.894], [7.339, 2.784, 23.897], [9.152, 10.274, 19.74], [7.654, 1.204, 15.269], [7.306, 6.359, 20.235], [9.09, 9.182, 23.471], [0.34, 8.034, 23.894], [0.34, 10.477, 23.844], [0.907, 8.542, 16.6], [2.185, 5.142, 19.805], [9.432, 3.552, 18.698], [5.488, 6.113, 18.055], [7.269, 3.94, 19.896], [9.079, 9.025, 18.049], [0.297, 8.994, 19.865], [0.338, 5.227, 23.842], [2.09, 3.932, 23.469], [8.228, 10.094, 16.55], [1.565, 3.34, 19.203], [7.446, 1.23, 20.24], [7.339, 10.475, 23.844], [3.801, 0.892, 19.991], [3.841, 3.859, 19.855], [9.091, 5.186, 21.885], [5.447, 3.004, 18.178], [2.09, 10.435, 21.887], [5.59, 5.186, 21.886], [5.59, 2.461, 22.082], [9.194, 1.089, 18.001], [5.59, 3.933, 23.469], [7.339, 6.597, 22.368], [2.246, 3.11, 16.812], [8.532, 3.756, 14.085], [0.355, 6.085, 20.24], [2.09, 2.461, 22.079], [9.43, 9.703, 15.069], [3.839, 2.785, 23.895], [3.839, 1.346, 22.37], [5.516, 4.938, 19.698], [7.34, 8.034, 23.896], [2.088, 5.186, 21.886], [2.09, 9.182, 23.47], [0.273, 1.064, 20.267], [7.419, 9.217, 20.017], [0.338, 6.596, 22.368], [5.59, 9.183, 23.471], [0.338, 1.346, 22.369], [2.089, 7.713, 22.078], [3.839, 10.476, 23.845], [10.337, 2.562, 15.836], [9.212, 6.445, 18.212], [1.891, 10.313, 19.811], [2.062, 6.311, 18.147], [7.338, 1.347, 22.37], [3.839, 6.597, 22.368], [5.816, 10.384, 19.643], [7.558, 3.3, 16.673], [8.634, 2.686, 15.428], [4.561, 3.238, 14.76], [3.96, 8.173, 16.14], [7.24, 7.652, 18.431], [3.864, 6.395, 20.183], [5.476, 3.618, 12.338], [7.175, 8.762, 13.505], [1.677, 0.844, 18.059], [5.2, 8.726, 18.824], [2.565, 8.889, 18.603], [6.666, 0.602, 17.865], [0.572, 4.762, 13.655], [8.732, 9.48, 13.499], [6.978, 8.559, 16.372], [2.147, 6.316, 12.324], [2.501, 9.96, 16.311], [5.672, 2.002, 16.121], [4.04, 0.963, 17.012], [5.787, 7.703, 14.736], [2.174, 3.299, 14.639]]}, "structure_after_r2SCAN": {"cell_angstrom": [10.5, 10.5, 29.0], "elements": "O Si Si O O O Si O O O O Si O Si Si O Si Si O O O Si Si O O O O O O O O O Si O O O Si Si O O O Si O O O O Si O Si O Si O O O O Si O O Si Si O O Si Si O O Si O Si O O O Hf O O Hf O O Hf O O O Hf Hf Hf O O Hf O O Hf O O Hf O O O Hf O O O O O O Hf Hf O O O O O O O O O O O Hf Hf O O O O O O Hf Hf O O Hf O O Hf Hf Hf O O O O Hf O Hf Hf Hf O Ge O O Y O O O O O O O O Ge O Y Y Y O Y Y", "tags": "110111100111101011111011101101111001010000000011000001100111110010010000122122112221122122111222111111122111211212221221112122122211222221111221111111111111111111111", "positions_angstrom": [[1.562, 2.623, 9.538], [2.124, 8.43, 9.194], [0.545, 3.571, 8.703], [2.061, 4.735, 10.964], [10.198, 4.416, 9.745], [8.954, 5.045, 11.927], [5.495, 3.096, 10.746], [4.433, 6.752, 5.116], [5.133, 9.379, 5.612], [9.851, 1.091, 10.244], [4.907, 5.624, 9.33], [9.563, 5.593, 10.562], [10.272, 2.765, 12.28], [8.955, 9.348, 6.753], [2.468, 0.874, 12.671], [5.259, 4.156, 5.172], [10.284, 8.321, 11.098], [10.107, 1.234, 11.837], [1.161, 8.8, 10.444], [5.628, 1.531, 10.392], [3.444, 5.035, 13.448], [8.358, 6.497, 8.007], [4.081, 9.244, 11.02], [5.911, 5.682, 14.079], [4.036, 3.321, 10.077], [4.256, 7.725, 7.554], [8.64, 6.466, 9.587], [8.852, 0.548, 12.574], [6.817, 6.023, 7.93], [2.624, 2.419, 12.111], [0.974, 0.442, 12.216], [2.543, 1.008, 14.289], [5.918, 0.275, 9.398], [9.848, 2.943, 7.729], [9.446, 10.3, 7.967], [3.619, 10.446, 12.048], [4.066, 5.213, 5.55], [2.555, 3.27, 10.68], [5.896, 3.523, 7.583], [5.955, 1.586, 5.657], [10.474, 4.151, 5.44], [6.244, 3.152, 6.037], [1.408, 8.662, 7.79], [2.59, 8.597, 5.549], [10.284, 9.016, 5.827], [8.441, 7.936, 7.327], [4.985, 4.476, 13.597], [7.494, 0.36, 9.311], [6.064, 0.06, 6.271], [7.864, 3.404, 5.85], [1.165, 8.214, 6.257], [2.559, 4.74, 5.103], [1.379, 4.453, 7.606], [9.099, 9.033, 10.284], [3.3, 9.439, 9.576], [1.242, 4.994, 6.054], [0.971, 6.608, 6.086], [2.583, 6.847, 9.218], [9.834, 4.172, 12.984], [8.998, 10.456, 9.483], [5.561, 9.518, 10.385], [6.669, 3.94, 9.953], [9.262, 3.897, 6.514], [3.867, 6.323, 8.343], [3.781, 7.877, 11.804], [5.434, 0.229, 7.77], [4.122, 8.143, 5.956], [0.141, 6.714, 11.033], [6.134, 4.733, 8.644], [9.126, 5.378, 7.156], [7.634, 10.082, 6.114], [3.843, 5.244, 7.149], [3.647, 2.483, 18.3], [5.818, 7.829, 21.966], [5.817, 10.552, 21.772], [0.616, 2.516, 17.767], [9.317, 7.828, 21.964], [7.569, 5.342, 23.727], [0.624, 7.812, 18.111], [10.072, 8.502, 12.67], [9.32, 10.552, 21.773], [0.567, 2.902, 23.777], [9.317, 4.05, 23.354], [9.222, 5.325, 19.658], [7.799, 2.596, 18.493], [4.066, 5.343, 23.727], [9.316, 2.578, 21.964], [4.088, 7.528, 17.933], [4.067, 8.151, 23.779], [7.567, 2.901, 23.782], [9.371, 10.373, 19.634], [7.85, 1.298, 15.197], [7.528, 6.471, 20.124], [9.319, 9.299, 23.356], [0.568, 8.151, 23.779], [0.568, 10.593, 23.73], [1.126, 8.627, 16.482], [2.402, 5.253, 19.692], [9.652, 3.651, 18.628], [5.714, 6.219, 17.941], [7.485, 4.061, 19.798], [9.3, 9.124, 17.948], [0.518, 9.106, 19.762], [0.566, 5.343, 23.727], [2.318, 4.049, 23.354], [8.402, 10.189, 16.479], [1.79, 3.446, 19.124], [7.66, 1.338, 20.136], [7.567, 10.592, 23.729], [4.025, 0.999, 19.887], [4.06, 3.982, 19.753], [9.319, 5.302, 21.77], [5.664, 3.112, 18.096], [2.318, 10.552, 21.772], [5.818, 5.303, 21.771], [5.818, 2.578, 21.967], [9.4, 1.186, 17.9], [5.818, 4.049, 23.354], [7.567, 6.714, 22.254], [2.432, 3.207, 16.745], [8.673, 3.853, 14.062], [0.58, 6.208, 20.122], [2.318, 2.577, 21.964], [9.561, 9.742, 14.982], [4.068, 2.902, 23.78], [4.067, 1.462, 22.255], [5.738, 5.051, 19.588], [7.568, 8.151, 23.781], [2.317, 5.303, 21.771], [2.318, 9.299, 23.355], [0.495, 1.179, 20.141], [7.638, 9.325, 19.906], [0.567, 6.713, 22.253], [5.818, 9.299, 23.356], [0.566, 1.463, 22.254], [2.317, 7.829, 21.963], [4.067, 10.593, 23.73], [10.537, 2.653, 15.768], [9.436, 6.542, 18.103], [2.111, 10.409, 19.706], [2.289, 6.399, 18.02], [7.567, 1.463, 22.256], [4.067, 6.714, 22.253], [6.032, 10.485, 19.538], [7.771, 3.408, 16.609], [8.834, 2.767, 15.375], [4.669, 3.306, 14.705], [4.179, 8.272, 16.056], [7.459, 7.754, 18.323], [4.081, 6.516, 20.065], [5.507, 3.626, 12.273], [7.258, 8.827, 13.414], [1.9, 0.932, 17.966], [5.411, 8.835, 18.728], [2.771, 8.972, 18.509], [6.869, 0.708, 17.768], [0.697, 4.822, 13.552], [8.826, 9.515, 13.435], [7.171, 8.646, 16.283], [2.23, 6.314, 12.224], [2.718, 10.058, 16.218], [5.879, 2.126, 16.034], [4.254, 1.075, 16.911], [5.961, 7.73, 14.685], [2.29, 3.359, 14.581]]}, "run_times": ["melt and quench of 2 cells with the learned potential PET-MAD, 64 runs (165 atoms): 2,286 to 6,324 s each on 4 vCPUs (AMD EPYC, Intel Xeon).", "r²SCAN relaxation, 128 runs (165 atoms): 93 to 1,275 s each on 16 vCPUs (AMD EPYC, Intel Xeon).", "HSE06 single point, 4 runs (165 atoms): 415 to 929 s each on 16 vCPUs (AMD EPYC, Intel Xeon)."]}